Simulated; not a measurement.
{"formula": "SrCuScS3", "space_group": "Cmcm", "property": "infrared spectrum", "method": {"name": "r²SCAN, from the harmonic vibrations at Γ and the Born charges", "program": "dft", "known_error": "In our tests of r²SCAN on 200 measured infrared and Raman lines of 41 crystals, half of the frequencies were within 1.6% and nine in ten within 7%, soft ones worst, but no intensity was compared with a measurement."}, "notes": ["By symmetry, the optical modes are 5Ag + 4B1g + B2g + 5B3g, seen in Raman spectra alone; 6B1u + 6B2u + 4B3u, seen in infrared spectra alone; and 2Au, seen in neither.", "Only a few kinds of bond are examined in naming a mode's motion, so it may also stretch others.", "The lines are at their harmonic, transverse frequencies. Stability away from Γ wasn't calculated. Intensities are areas, averaged over directions and for a mole of the formula as it's written. A relative one has the largest as 100, and is null where symmetry forbids the line. Brackets give the direction of the field that is absorbed. Only the main shares of the kinetic energy are given.", "The remaining notes are on the crystal's structure and ground state.", "r²SCAN puts Cu's and Ag's filled d levels too high, so such a compound's gap is typically 0.6 to 1.1 eV too narrow, and can close."], "caution": "Some of these results are doubtful; see the notes after them.", "values": {"infrared_active_lines": 16, "strongest_line_cm-1": 198, "its_intensity_km_per_mol": 1045, "total_intensity_km_per_mol": 2907, "highest_polar_longitudinal_frequency_cm-1": 345, "lines": [{"frequency_cm-1": 69, "symmetry": "B1u (∥ c)", "relative_intensity": 3, "raman_active": false, "kinetic_energy": "Sr 54%, S 18%"}, {"frequency_cm-1": 75, "symmetry": "B1g", "relative_intensity": null, "raman_active": true, "kinetic_energy": "Cu 48%, Sr 40%"}, {"frequency_cm-1": 80, "symmetry": "Ag", "relative_intensity": null, "raman_active": true, "kinetic_energy": "Cu 44%, Sr 40%, S 17%"}, {"frequency_cm-1": 92, "symmetry": "B3g", "relative_intensity": null, "raman_active": true, "kinetic_energy": "Sr 93%"}, {"frequency_cm-1": 100, "symmetry": "B3u (∥ a)", "relative_intensity": 0, "raman_active": false, "kinetic_energy": "Cu 67%, S 16%"}, {"frequency_cm-1": 104, "symmetry": "Au", "relative_intensity": null, "raman_active": false, "kinetic_energy": "Sc 57%, S 43%"}, {"frequency_cm-1": 108, "symmetry": "B1g", "relative_intensity": null, "raman_active": true, "kinetic_energy": "Sr 55%, Cu 41%"}, {"frequency_cm-1": 115, "symmetry": "B3g", "relative_intensity": null, "raman_active": true, "kinetic_energy": "Cu 80%, S 16%"}, {"frequency_cm-1": 119, "symmetry": "B3u (∥ a)", "relative_intensity": 0, "raman_active": false, "kinetic_energy": "Sr 59%, Sc 32%"}, {"frequency_cm-1": 128, "symmetry": "B2u (∥ b)", "relative_intensity": 7, "raman_active": false, "kinetic_energy": "Cu 57%, Sr 28%"}, {"frequency_cm-1": 131, "symmetry": "Ag", "relative_intensity": null, "raman_active": true, "kinetic_energy": "Sr 58%, Cu 36%"}, {"frequency_cm-1": 138, "symmetry": "B1u (∥ c)", "relative_intensity": 11, "raman_active": false, "kinetic_energy": "S 50%, Sc 32%"}, {"frequency_cm-1": 142, "symmetry": "B1u (∥ c)", "relative_intensity": 2, "raman_active": false, "kinetic_energy": "Cu 41%, Sc 35%, S 23%"}, {"frequency_cm-1": 155, "symmetry": "B2u (∥ b)", "relative_intensity": 18, "raman_active": false, "kinetic_energy": "Sr 39%, S 36%, Sc 19%"}, {"frequency_cm-1": 192, "symmetry": "Au", "relative_intensity": null, "raman_active": false, "kinetic_energy": "S 57%, Sc 43%"}, {"frequency_cm-1": 198, "symmetry": "B3u (∥ a)", "relative_intensity": 100, "raman_active": false, "kinetic_energy": "S 55%, Sc 41%"}, {"frequency_cm-1": 200, "symmetry": "B2g", "relative_intensity": null, "raman_active": true, "kinetic_energy": "S 100%"}, {"frequency_cm-1": 204, "symmetry": "B1g", "relative_intensity": null, "raman_active": true, "kinetic_energy": "S 96%"}, {"frequency_cm-1": 218, "symmetry": "B2u (∥ b)", "relative_intensity": 0, "raman_active": false, "kinetic_energy": "Sc 61%, S 34%"}, {"frequency_cm-1": 229, "symmetry": "B3g", "relative_intensity": null, "raman_active": true, "kinetic_energy": "S 96%"}, {"frequency_cm-1": 232, "symmetry": "B1u (∥ c)", "relative_intensity": 94, "raman_active": false, "kinetic_energy": "S 50%, Sc 42%"}, {"frequency_cm-1": 252, "symmetry": "Ag", "relative_intensity": null, "raman_active": true, "kinetic_energy": "S 80%, Cu 19%", "motion": "stretches Cu–S"}, {"frequency_cm-1": 264, "symmetry": "B1u (∥ c)", "relative_intensity": 0, "raman_active": false, "kinetic_energy": "S 50%, Sc 49%"}, {"frequency_cm-1": 270, "symmetry": "Ag", "relative_intensity": null, "raman_active": true, "kinetic_energy": "S 98%"}, {"frequency_cm-1": 277, "symmetry": "B1g", "relative_intensity": null, "raman_active": true, "kinetic_energy": "S 88%", "motion": "stretches Cu–S"}, {"frequency_cm-1": 281, "symmetry": "B3u (∥ a)", "relative_intensity": 6, "raman_active": false, "kinetic_energy": "S 88%", "motion": "stretches Cu–S"}, {"frequency_cm-1": 284, "symmetry": "B3g", "relative_intensity": null, "raman_active": true, "kinetic_energy": "S 87%", "motion": "stretches Cu–S"}, {"frequency_cm-1": 287, "symmetry": "B2u (∥ b)", "relative_intensity": 15, "raman_active": false, "kinetic_energy": "S 76%, Sc 20%"}, {"frequency_cm-1": 292, "symmetry": "B2u (∥ b)", "relative_intensity": 18, "raman_active": false, "kinetic_energy": "S 56%, Sc 39%"}, {"frequency_cm-1": 293, "symmetry": "B1u (∥ c)", "relative_intensity": 3, "raman_active": false, "kinetic_energy": "S 75%", "motion": "stretches Cu–S"}, {"frequency_cm-1": 304, "symmetry": "B3g", "relative_intensity": null, "raman_active": true, "kinetic_energy": "S 96%"}, {"frequency_cm-1": 316, "symmetry": "Ag", "relative_intensity": null, "raman_active": true, "kinetic_energy": "S 99%", "motion": "stretches Cu–S"}, {"frequency_cm-1": 318, "symmetry": "B2u (∥ b)", "relative_intensity": 0, "raman_active": false, "kinetic_energy": "S 57%, Sc 40%"}]}, "structure": {"cell": {"a": 3.827, "b": 12.906, "c": 9.744}, "sites": [["Sr", "4c", 0, 0.2522, 0.25], ["Cu", "4c", 0, 0.5292, 0.25], ["Sc", "4a", 0, 0, 0], ["S", "4c", 0, 0.9275, 0.25], ["S", "8f", 0, 0.3679, 0.5587]], "relaxed_in": "r²SCAN", "starting_structure": "a calculated one, made by putting other elements into a structure from the Materials Project or the Crystallography Open Database and relaxing it with the learned potential PET-OMat"}, "ground_state": {"method": "r²SCAN", "program": "dft", "energy_above_hull_meV_per_atom": 0, "magnetic_order": "none"}, "notes_on_the_results": {"notes": ["The second strongest line, at 232 cm⁻¹, is 94% as strong as the strongest, so a small error could make them change places.", "The Born charges, as means over directions and each element's atoms, are 2.83 for Sr, 0.18 for Cu, 3.91 for Sc and −2.31 for S. A line's dipole needn't follow from the mean Born charges, since their principal values run from 2.45 to 3.53 for Sr, from 2.19 to 4.84 for Sc and from −3.26 to −1.70 for S."]}, "run_times": {"this_property": ["r²SCAN DFPT Γ-point phonons, permittivity and Born charges with their ground state (12 atoms, 96 k-points, further k-points of its own for the field's response): 53 s on 16 vCPUs (AMD EPYC)."]}}